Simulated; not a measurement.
{"formula": "Zn3P2", "space_group": "P4_2/nmc", "property": "sound speeds, the Debye temperature, and rough estimates of the thermal conductivity", "method": {"name": "Christoffel's equation for sound, starting from the crystal as relaxed in RPBE", "program": "dft", "run_in": "RPBE", "by_quantity": ["Debye temperature, longitudinal speed of sound, transverse speed of sound: RPBE, from the elastic constants"], "in_general": "The elastic constants, from strained cells in the ground state's own method, give the speeds and the Debye temperature. Cahill's model gives the conductivity of a glass, and Slack's formula a rough one for the crystal, with no scattering calculated and the anharmonicity guessed from Poisson's ratio. In our test on 51 measured crystals, with r²SCAN's elastic constants, Slack's was typically off by a factor of 2.6, either way. The ground state's own program gives the stresses. Our own scripts fit the elastic constants to them, and apply the published formulas."}, "structure": {"origin_choice": 2, "cell": {"a": 8.209, "c": 11.592}, "sites": [["Zn", "8g", 0.25, 0.0361, 0.137], ["Zn", "8g", 0.25, 0.5028, 0.4009], ["Zn", "8g", 0.25, 0.5362, 0.8548], ["P", "4c", 0.75, 0.25, 0.0042], ["P", "4d", 0.25, 0.25, 0.4968], ["P", "8f", 0.0048, 0.9952, 0.25]], "relaxed_in": "RPBE", "starting_structure": "a measured one from the Crystallography Open Database"}, "values": {"longitudinal_sound_speed_of_a_polycrystal_in_km/s": 4.8, "shear_sound_speed_of_a_polycrystal_in_km/s": 2.74, "Debye_mean_of_the_sound_speeds_in_km/s": 3.04, "highest_sound_speed_in_any_direction_in_km/s": 5.04, "lowest_sound_speed_in_any_direction_in_km/s": 2.44, "acoustic_impedance_of_a_polycrystal_in_MRayl": 21.1, "Debye_temperature_from_the_elastic_constants_in_K": 336, "least_lattice_thermal_conductivity_at_300_K_by_Cahill's_model_in_W/(m_K)": 0.73, "lattice_thermal_conductivity_at_300_K_by_Slack's_formula_in_W/(m_K)": 2.0}, "notes_on_the_results": {"notes": ["Sound, from the elastic constants by the DFT code's RPBE: in a polycrystal 4.80 km/s lengthwise and 2.74 in shear, from a bulk modulus of 57.0 GPa, a shear modulus of 33.0 GPa and a density of 4.39 g/cm³. Its acoustic impedance is 21.1 MRayl.", "The three waves' speeds in km/s are 5.04, 2.86 and 2.44 along a; 4.51, 2.86 and 2.86 along c. Over all directions they range from 2.44 to 5.04.", "Debye temperature: 336 K, from a mean speed of 3.04 km/s, which is over the single crystal's directions and weights the slowest waves most.", "Cahill's model gives 0.73 W/(m K) at 300 K for the conductivity that its lattice would have as a glass, which is roughly the least that it could have.", "Slack's formula gives 2 W/(m K) at 300 K, for 40 atoms in the primitive cell and a Grüneisen parameter of 1.54, which is only guessed from Poisson's ratio, 0.26. No scattering of phonons was calculated."]}, "run_times": {"this_calculation": ["RPBE relaxation in a fixed cell for the elastic constants, 5 runs (40 atoms, 486 k-points): from 1.8 min (3 steps) to 11 min (7 steps) on 16 vCPUs, summing to 29 min.", "RPBE single point for the elastic constants (40 atoms, 486 k-points): 62 s on 16 vCPUs (Intel Xeon).", "Together these used 8.1 vCPU-hours."]}}